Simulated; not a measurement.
{"step": "Si–O + HF → Si–F + H–O", "site": "one of the stack's own Si–O bonds", "place": "1.3 Å into the amorphous SiO₂ from interface 1, amorphous HfO₂ under amorphous SiO₂", "stack": "amorphous HfO₂ on amorphous SiO₂", "series": ["the reactions of one bond (at Si134–O83, one of the stack's own Si–O bonds) in a stack of amorphous HfO₂ on amorphous SiO₂, by the reagent", "the step X–Y + HF → X–F + H–Y (X and Y are the bond's own atoms), at the bonds of one interface in a stack of amorphous HfO₂ on amorphous SiO₂, at interface 1, amorphous HfO₂ under amorphous SiO₂"], "model": "The clean cell has 225 atoms and is 11.0 × 11.0 Å in the plane. It repeats 12 Å of amorphous HfO₂ and 12 Å of amorphous SiO₂, with no vacuum. The periodic stack has 12 Å of amorphous HfO₂ and 12 Å of amorphous SiO₂, with two abrupt interfaces and no hydrogen. Both glasses were melted and quenched together, with walls to keep their cations from mixing, on the learned potential NEP89, and then annealed on the learned potential PET-MAD, while a restraint kept the layers from polarising along the normal. This one was chosen from 12 that r²SCAN relaxed, by their energies, gaps, built-in fields and odd coordinations. r²SCAN aged it by keeping whichever of 441 local disturbances lowered it, and relaxed its atoms and its period at a fixed area. It is one model of many possible local structures.", "method": "Plane-wave PAW DFT in our DFT code, with waves that fade out about a cutoff of 510 eV and end at 561, the one k-point (¼, ¼, ¼) and 0.01 eV of Gaussian smearing. A model of springs sketched routes for this step, with its possible partners and the sides from which they meet. PET-MAD and another learned potential followed those, and proposed 3 routes. The meta-GGA r²SCAN took a single point at each one's top, and relaxed the ends of the lowest 1, with all atoms free in a fixed lattice. It ran a climbing-image nudged elastic band of five inner images on 1 of them. The screened hybrid HSE06 then relaxed that route's ends and band again. The values in the double range-separated hybrid HISS are single points on HSE06's structures. The values in r²SCAN+rVV10 and the GGA RPBE are single points on r²SCAN's structures. The periodic images of each stage's fitted dipole are removed by this study's own model of layered dielectrics. Every functional's start, top and end were solved with a search for lower electronic states. This is one step at one site of one model, and another mechanism can be lower. The energies have no vibrations, tunnelling or temperature.", "known_errors": "Against 10 measured activation energies of H₂'s reaction with dangling bonds and of the H's loss, with zero-point terms, HSE06 was 0.35 eV off on average (16% of their size). That missed our marks, but beat predicting no change between like cases. The others' mean misses were: HISS 0.36 eV (17%), r²SCAN 0.39 eV (18%). At the Si and Ge of a channel, its barriers counted from H₂ in the gas were on average 0.33 eV too low (21%), and its energies to free an H atom 0.48 eV too high (18%). Some of the measured barriers count from H₂ dissolved in the oxide, which could move that first error by 0.1 eV (6%) either way. Those are all in Si, SiGe, SiC or SiO₂, and no other material's, passivant's or step's energy was checked. In 162 cases drawn at random, a wider search from another seed found a top over 0.1 eV lower in r²SCAN for 11, by up to 1.05 eV (65% of its barrier). In 124 cases, VASP's r²SCAN barrier on the same structures differed by 0.01 eV on average (0.9%).", "notes": ["In HSE06 and r²SCAN the program warned that an end may lie above its minimum, which would make the barrier from it too low.", "In HSE06 the path from the end has to climb at least 1.37 eV out of a well past the top, which is more than its barrier. So no rate is given that way.", "In HSE06 the path passes a well of at least 1.37 eV, so it is more than one step, and only one of its tops was climbed.", "In HSE06 the path dips at least 0.48 eV under its start on that side of the top, so the barrier from that dip is higher.", "In r²SCAN the path from the end has to climb at least 1.32 eV out of a well past the top, which is more than its barrier. So no rate is given that way.", "In r²SCAN the path passes a well of at least 1.32 eV, so it is more than one step, and only one of its tops was climbed.", "In r²SCAN the path dips at least 0.35 eV under its start on that side of the top, so the barrier from that dip is higher."], "conventions": "The reaction energy is the end's less the start's. Each is this route's own local minimum, with the reactants or the products side by side, and their lowest form can lie well under it. Atoms keep their numbers in the clean stack, but for added ones and the site's own H, which follow those, and z runs across the layers. Each near atom is given in one periodic image, so a bond may cross the cell's edge. An IAO charge is an atom's charge in our DFT code's intrinsic atomic orbitals.", "bonds_in_HSE06": {"broken": ["O83–Si134", "F226–H227"], "formed": ["O83–H227", "Si134–F226"]}, "barrier_eV": {"HSE06": 1.33, "HISS": 1.34, "r²SCAN": 1.3, "r²SCAN+rVV10": 1.29, "RPBE": 1.57}, "reverse_barrier_eV": {"HSE06": 0.12, "HISS": 0.16, "r²SCAN": 0.12, "r²SCAN+rVV10": 0.12, "RPBE": 0.06}, "reaction_energy_eV": {"HSE06": 1.21, "HISS": 1.19, "r²SCAN": 1.19, "r²SCAN+rVV10": 1.17, "RPBE": 1.51}, "eV over the neutral site alone and HF in the gas": {"start": {"HSE06": 0.12, "HISS": 0.09, "r²SCAN": -0.09, "r²SCAN+rVV10": -0.25, "RPBE": 0.37}, "top": {"HSE06": 1.44, "HISS": 1.44, "r²SCAN": 1.21, "r²SCAN+rVV10": 1.04, "RPBE": 1.94}, "end": {"HSE06": 1.32, "HISS": 1.28, "r²SCAN": 1.1, "r²SCAN+rVV10": 0.91, "RPBE": 1.88}}, "agreement_of_the_functionals": {"spread_of_the_barrier": "0.28 eV, or 21% of HSE06's barrier", "all_give_the_reaction_energy_one_sign": true}, "paths": {"HSE06": {"distance_along_it_angstrom": [0.0, 2.58, 5.45, 9.18, 10.62, 13.83, 15.42], "uncorrected_energy_eV": [0.0, -0.05, 0.89, -0.48, -0.28, 1.32, 1.21], "lengths_angstrom": {"O83–Si134": [1.66, 1.67, 1.72, 1.65, 1.65, 1.96, 2.29], "O83–H227": [5.4, 3.42, 2.89, 2.82, 2.71, 1.11, 0.99], "Si134–F226": [4.52, 3.85, 1.69, 1.56, 1.55, 1.57, 1.56], "F226–H227": [0.93, 0.94, 2.0, 2.65, 3.24, 3.2, 3.67]}}, "r²SCAN": {"distance_along_it_angstrom": [0.0, 2.22, 5.21, 7.87, 9.51, 12.69, 13.47], "uncorrected_energy_eV": [0.0, -0.09, 0.97, -0.23, -0.35, 1.3, 1.19], "lengths_angstrom": {"O83–Si134": [1.67, 1.67, 1.71, 1.66, 1.65, 1.98, 2.31], "O83–H227": [5.38, 3.5, 2.58, 2.61, 2.73, 1.13, 0.99], "Si134–F226": [4.47, 4.01, 1.84, 1.57, 1.56, 1.57, 1.56], "F226–H227": [0.94, 0.94, 1.38, 2.54, 2.61, 3.24, 3.71]}}}, "hydrogen's_vibrations_in_r²SCAN": {"moving_atoms_with_all_others_held": ["H227"], "harmonic_modes_per_cm": {"start": [522, 658, 3633], "top": ["253i", 1242, 1834], "end": [776, 1108, 3258]}, "zero_point_energy_to_add_eV": {"barrier": {"H": -0.108, "D": -0.076}, "reverse_barrier": {"H": -0.128, "D": -0.091}, "reaction_energy": {"H": 0.02, "D": 0.014}}}, "electrons_in_HSE06": {"gap of amorphous HfO₂, eV": 5.55, "start": {"iao_charges": {"F226": -0.5, "H227": 0.46, "O83": -0.88, "Si134": 1.82}}, "top": {"iao_charges": {"F226": -0.53, "H227": 0.41, "O83": -0.8, "Si134": 1.83}}, "end": {"iao_charges": {"F226": -0.53, "H227": 0.42, "O83": -0.77, "Si134": 1.84}}}, "ends_in_HSE06": {"start": [{"atom": "F226", "bonds_angstrom": {"H227": 0.932}}, {"atom": "H227", "bonds_angstrom": {"F226": 0.932}}, {"atom": "O83", "bonds_angstrom": {"Si131": 1.655, "Si134": 1.665, "Hf23": 2.293}, "bond_angles_degrees": [113.9, 120.2, 125.8]}, {"atom": "Si134", "bonds_angstrom": {"O95": 1.601, "O58": 1.61, "O196": 1.614, "O83": 1.665}, "bond_angles_degrees": [101.6, 105.2, 105.6, 109.8, 110.6, 122.2]}], "end": [{"atom": "F226", "bonds_angstrom": {"Si134": 1.557}}, {"atom": "H227", "bonds_angstrom": {"O83": 0.985}}, {"atom": "O83", "bonds_angstrom": {"H227": 0.985, "Si131": 1.693, "Hf23": 2.261}, "bond_angles_degrees": [100.0, 103.9, 134.4]}, {"atom": "Si134", "bonds_angstrom": {"F226": 1.557, "O58": 1.615, "O95": 1.626, "O196": 1.666}, "bond_angles_degrees": [96.7, 100.9, 107.4, 108.0, 108.5, 132.3]}]}, "near_atoms_in_HSE06_angstrom": {"start": {"H227": [2.12, -0.02, 3.84], "O83": [-0.67, -0.87, -0.7], "O196": [-0.84, 0.33, 1.62], "Si134": [-1.73, -0.4, 0.49], "Si131": [0.46, -2.05, -0.38], "O76": [1.52, -1.32, 0.59], "O161": [-0.58, 1.82, -1.47], "O58": [-2.71, 0.67, -0.23], "Hf23": [-0.86, 0.3, -2.66], "O95": [-2.53, -1.76, 0.77], "O47": [1.15, 0.22, -2.98], "F226": [1.81, -0.69, 3.27], "O71": [1.02, -2.43, -1.82], "O61": [-0.22, -3.25, 0.44], "O200": [1.29, 1.94, 2.57], "O180": [-2.8, -0.72, -2.36], "O182": [-1.09, 2.17, 3.41], "Si153": [-3.74, 0.24, -1.44], "O94": [1.08, -3.48, 2.77], "Si121": [-1.74, 1.26, 4.55], "O51": [-4.58, 0.25, 1.93], "Si152": [2.11, 2.61, 3.8], "O111": [-2.38, -1.83, 3.8], "O168": [-3.12, 0.65, 4.06], "O185": [-4.37, -2.75, 2.15], "Si142": [1.07, -3.35, 4.37], "O68": [2.43, 1.41, 4.88], "Si139": [-4.55, 0.86, 3.42], "O41": [2.44, -2.72, 4.92], "Si133": [1.99, 1.08, 6.43], "O159": [2.02, -0.53, 6.52]}, "top, those over 0.1 Å from the start": {"H227": [0.0, 0.0, 0.0], "O83": [-0.46, -0.79, -0.63], "O196": [-0.36, 0.47, 1.18], "Si134": [-1.82, -0.41, 0.72], "Si131": [0.53, -2.13, -0.35], "O76": [1.59, -1.43, 0.66], "O95": [-2.44, -1.89, 0.34], "F226": [-2.27, -0.39, 2.23], "O200": [1.38, 2.0, 2.61], "O182": [-1.13, 1.97, 3.2], "O94": [1.19, -3.59, 2.78], "O51": [-4.65, 0.49, 1.99], "Si152": [2.17, 2.66, 3.86], "O111": [-2.68, -1.81, 4.13], "O168": [-3.22, 0.78, 4.27], "O185": [-4.26, -2.63, 2.04], "O68": [2.51, 1.53, 4.97], "Si139": [-4.61, 0.94, 3.53], "O41": [2.31, -2.5, 4.88]}, "end, those over 0.1 Å from the start": {"H227": [0.04, -0.07, -0.28], "O83": [-0.39, -0.79, -0.8], "O196": [-0.49, 0.33, 1.32], "Si134": [-1.94, -0.33, 0.82], "Si131": [0.53, -2.17, -0.44], "O76": [1.57, -1.48, 0.59], "O58": [-2.6, 0.7, -0.23], "O95": [-2.37, -1.84, 0.4], "F226": [-2.68, -0.18, 2.18], "O71": [1.1, -2.57, -1.87], "O182": [-1.26, 1.96, 3.21], "O94": [0.95, -3.37, 2.78], "O51": [-4.91, 0.71, 2.09], "O111": [-2.23, -1.95, 3.85], "O168": [-3.28, 0.61, 4.35], "O185": [-4.2, -2.56, 2.05], "O68": [2.53, 1.49, 4.94], "Si139": [-4.67, 1.01, 3.65], "O41": [2.46, -2.64, 4.82]}}, "run_times": ["r²SCAN relaxation in our DFT code (225 atoms): 109 s on 16 vCPUs (AMD EPYC).", "r²SCAN single point with a search for lower states in our DFT code, 4 runs (225 to 227 atoms): 203 to 428 s each on 16 vCPUs (AMD EPYC, Intel Xeon).", "sketches of the reaction's routes from a model of springs: 5 s on 2 vCPUs (AMD EPYC).", "searches for saddles and their ends with a learned potential, and not DFT (227 atoms): 37 s on one shared H100.", "r²SCAN single point in our DFT code, 3 runs (227 atoms): 75 to 95 s each on 16 vCPUs (Intel Xeon, Intel Xeon 6975P-C).", "r²SCAN relaxation of a reaction's end in our DFT code, 7 runs (227 atoms): 195 to 492 s each on 16 vCPUs (AMD EPYC, Intel Xeon, Intel Xeon 6975P-C).", "search of the reaction's routes with the learned potential PET-MAD (227 atoms): 935 s on 16 vCPUs (Intel Xeon).", "r²SCAN elastic band in our DFT code (227 atoms): 3,361 s on 16 vCPUs (AMD EPYC).", "r²SCAN relaxation of a reaction's end in our DFT code (227 atoms): 14 s on one H100.", "HSE06 relaxation in our DFT code (225 atoms): 633 s on 16 vCPUs (AMD EPYC).", "HSE06 single point with a search for lower states in our DFT code (225 atoms): 48 s on one H200.", "HSE06 relaxation of a reaction's end in our DFT code (227 atoms): 873 s on 16 vCPUs (AMD EPYC).", "HSE06 relaxation of a reaction's end in our DFT code (227 atoms): 23 s on one H100.", "HSE06 elastic band in our DFT code (227 atoms): 191 s on one H100.", "HSE06 single point with a search for lower states in our DFT code, 3 runs (227 atoms): 50 s each on one H100.", "HISS single point with a search for lower states in our DFT code, 3 runs (227 atoms): 66 s each on one H100.", "HISS single point with a search for lower states in our DFT code (225 atoms): 75 s on one H200.", "RPBE single point with a search for lower states in our DFT code, 4 runs (225 to 227 atoms): 91 to 137 s each on 16 vCPUs (AMD EPYC).", "r²SCAN+rVV10 single point with a search for lower states in our DFT code, 4 runs (225 to 227 atoms): 117 to 252 s each on 16 vCPUs (AMD EPYC).", "r²SCAN displacements of hydrogen in our DFT code, 3 runs (227 atoms): 163 to 442 s each on 16 vCPUs (AMD EPYC, Intel Xeon)."]}